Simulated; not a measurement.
{"formula": "YbTaO4", "space_group": "P2/c", "property": "relaxed structure and formation energy", "method": {"name": "r²SCAN", "program": "our DFT code", "known_error": "On oxides and halides in our tests, it missed measured formation enthalpies by 0.07 eV per atom and volumes by 1% on average."}, "notes": ["A learned potential took the relaxation's first steps, and DFT finished it. No distortion of lower symmetry was looked for, except any that an order of spins or orbitals brings, so the crystal may be unstable against one.", "The values with spin–orbit coupling rest on a further run, with no atom moved and the spins started along c. All the others leave it out. In our tests on six compounds, our DFT code and VASP differed by 0.01 eV per atom on average in the coupling's effect on the formation energy.", "The hull is built from a list of measured and predicted phases of these elements, in the same method. Most of those were relaxed by a learned potential and then loosely by DFT, which in a few left the potential's cell as it was.", "In our tests the cohesive energies of 22 transition metals missed by 0.4 eV per atom on average, and a compound carries its elements' errors in proportion.", "A label such as O1 counts that element's sites, in the structure's order.", "The formation energy is relative to fcc Yb, bcc Ta and O₂ molecules.", "r²SCAN binds trivalent Yb too weakly, by about 0.6 eV for each Yb atom beyond its usual error, and divalent YbCl₂ by 0.4, in our tests against measurement. It also puts Yb's filled 4f levels too high, which narrows the gap of a compound of divalent Yb or closes it.", "Beside the open 4f shell of trivalent Ce, Eu or Yb, the gap in r²SCAN usually opens at the 4f levels, and was 4 to 8 times too narrow in our tests on five oxides.", "With spin–orbit coupling a gap in r²SCAN is usually too narrow, so it needn't be nearer the real one than the gap without.", "r²SCAN can choose the wrong magnetic order, or give one to a crystal that really has none."], "caution": "Some of these results are doubtful; see the notes after them.", "values": {"formation_energy_eV_per_atom": -3.363, "energy_above_hull_meV_per_atom": 0, "cohesive_energy_eV_per_atom": 6.92, "band_gap_eV": 0.94, "gap_is_direct": false, "least_direct_gap_eV": 0.97, "density_g_per_cm3": 9.73, "volume_Å3_per_atom": 11.89, "magnetic_order": "ferromagnetic", "kind_of_order_is_decided_in_this_method": false, "net_moment_μB_per_formula_unit": 1.0, "formation_energy_with_spin_orbit_eV_per_atom": -3.38, "band_gap_with_spin_orbit_eV": 0.78, "dimensions_of_bonding": 3, "is_polar": false, "nearest_neighbours_Å": {"Ta–O": 1.87, "Yb–O": 2.26}, "neighbours": {"Yb": "8 O at 2.26 to 2.49 Å", "Ta": "6 O (2 at 1.87, 2 at 1.98 and 2 at 2.21 Å)", "O1": "1 Ta at 1.87 Å and 2 Yb at 2.26 and 2.31 Å", "O2": "2 Ta at 1.98 and 2.21 Å and 2 Yb at 2.29 and 2.49 Å"}, "shortest_distances_of_other_pairs_Å": {"Ta–Ta": 3.39, "Yb–Ta": 3.47, "Yb–Yb": 3.64}, "lowest_mixture_of_other_formulas": [{"formula": "YbTa3O9", "space_group": "P2_1/m", "share_of_atoms": 0.542, "formation_energy_eV_per_atom": -3.208, "structure_is_by_analogy": true}, {"formula": "Yb3TaO7", "space_group": "P-1", "share_of_atoms": 0.458, "formation_energy_eV_per_atom": -3.421, "structure_is_by_analogy": true}], "energy_above_that_mixture_meV_per_atom": -57}, "measured": ["Measurements find no magnetic order, down to 0.1 K, by heat capacity, on a powder (Ramanathan et al., Inorganic Chemistry, 2024).", "The measured effective moment of the f ion is 4.84 μB, fitted from 150 to 300 K, from the magnetic susceptibility, on a powder (Ramanathan et al., Inorganic Chemistry, 2024).", "Measured: saturation moment per atom 0.249 μB (M' monoclinic, powder, isothermal magnetization up to 14 T).", "Measured: volume 11.96 Å³/atom (diffraction)."], "structure": {"cell": {"a": 5.073, "b": 5.389, "c": 5.248, "beta": 96.17}, "sites": [["Yb", "2e", 0, 0.2346, 0.25], ["Ta", "2f", 0.5, 0.6994, 0.25], ["O", "4g", 0.2502, 0.0778, 0.5942], ["O", "4g", 0.2656, 0.4379, 0.9923]], "relaxed_in": "r²SCAN", "before_relaxation": {"source": "a calculated one from the Materials Project", "space_group": "P2/c", "cell": {"a": 5.059, "b": 5.583, "c": 5.528, "beta": 95.66}, "sites": [["Yb", "2e", 0, 0.2262, 0.25], ["Ta", "2f", 0.5, 0.7117, 0.25], ["O", "4g", 0.2506, 0.0816, 0.5977], ["O", "4g", 0.2806, 0.4386, 0.9841]]}}, "notes_on_the_results": {"notes": ["Another state ties with parallel spins, which are shown by convention.", "The lowest orders that were compared lie within 1 meV per magnetic atom of each other, so in this method the crystal would order only below about 10 K, if at all, unless other pairs of spins couple more strongly.", "Through its 8 O, Yb shares edges with 4 Yb and 4 Ta, and corners with 4 Ta. Through its 6 O, Ta shares edges with 4 Yb and 2 Ta, and corners with 4 Yb.", "Another structure of this formula, one from the Materials Project in space group C2/c, lies 2 meV per atom above the crystal, which counts as a tie, and has nearly the same volume.", "The relaxed crystal is itself among the listed phases, one from the Materials Project, and the Materials Project or the COD lists a sample in its space group.", "The magnetic order is undecided, since the lowest states are too close to rank with confidence.", "The gap depends on the order: in r²SCAN and on the same k-points, another state, with opposed spins and no net moment, has a gap that is 0.11 eV wider.", "The band gap is indirect, from Γ to a point near k = (0.03, 0.5, 0.27). Both edges of the gap belong to the minority spin. The least direct gap within one spin lies at Γ. Here k is in the reciprocal axes of the conventional cell."]}, "run_times": {"relaxation_and_ground_state": ["Our DFT code, r²SCAN single point, 9 runs (12 atoms): from 18 s (126 k-points, light settings) to 96 s (126 k-points, spin-polarised, light settings) on 4 vCPUs (AMD EPYC), summing to 8.1 min.", "Our DFT code, r²SCAN single point, 14 runs (spin-polarised): from 18 s (24 atoms, 63 k-points, light settings) to 59 s (24 atoms, 72 k-points, light settings) on 16 vCPUs (AMD EPYC), summing to 8.3 min.", "Our DFT code, r²SCAN relaxation (12 atoms, 126 k-points, spin-polarised, 12 steps): 2.1 min on 16 vCPUs (AMD EPYC).", "Our DFT code, r²SCAN single point with band energies, 2 runs (12 atoms, 288 k-points, spin-polarised): 37 s (bands at 15 k-points) and 60 s (bands at 262 k-points) on 16 vCPUs (AMD EPYC).", "Our DFT code, r²SCAN single point with band energies (12 atoms, 90 k-points, bands at 22 k-points, spin-polarised): 60 s on 4 vCPUs (AMD EPYC).", "Our DFT code, r²SCAN+SOC single point with band energies, 2 runs (12 atoms, 90 k-points): 1.9 min (bands at 22 k-points) and 3.9 min (with a search for the band edges over many further k-points) on 16 vCPUs (AMD EPYC).", "Together these used 5.4 vCPU-hours."]}}